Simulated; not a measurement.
{"formula": "SrMgAg2Ga", "space_group": "Imm2", "property": "relaxed structure and formation energy", "method": {"name": "r²SCAN", "program": "dft", "known_error": "On alloys and other crystals with few anions or none in our tests, it missed measured formation enthalpies by 0.05 eV per atom and volumes by 1.5% on average. Its competing phases and elements may have used any of our builds. Put on one zero, their energies agreed within 0.13 meV per atom in nine of ten, but about one magnetic run in fifty ended in another state."}, "notes": ["A learned potential took the relaxation's first steps, and DFT finished it. No distortion of lower symmetry was looked for, except any that an order of spins or orbitals brings, so the crystal may be unstable against one.", "The hull is built from a list of measured and predicted phases of these elements, in the same method. Most of those were relaxed by a learned potential and then loosely by DFT, which in a few left the potential's cell as it was.", "In our tests the cohesive energies of 22 transition metals missed by 0.4 eV per atom on average, and a compound carries its elements' errors in proportion.", "The states at the Fermi level are averaged over about 0.1 eV.", "A label such as Ag1 counts that element's sites, in the structure's order.", "The formation energy is relative to fcc Sr (ferromagnetic in r²SCAN, unlike the real metal; the moments lower that metal by about 8 meV per Sr atom), hcp Mg, fcc Ag and α-Ga.", "Our list of phases has no other structure of this formula, so none was compared."], "structure": {"cell": {"a": 4.221, "b": 4.536, "c": 12.083}, "sites": [["Sr", "2a", 0, 0, 0], ["Mg", "2b", 0, 0.5, 0.2537], ["Ag", "2a", 0, 0, 0.6043], ["Ag", "2b", 0, 0.5, 0.7545], ["Ga", "2a", 0, 0, 0.3874]], "relaxed_in": "r²SCAN", "before_relaxation": {"source": "a calculated one from the Alexandria database", "space_group": "Imm2", "cell": {"a": 4.043, "b": 4.617, "c": 12.594}, "sites": [["Sr", "2a", 0, 0, 0], ["Mg", "2b", 0, 0.5, 0.2553], ["Ag", "2a", 0, 0, 0.6006], ["Ag", "2b", 0, 0.5, 0.747], ["Ga", "2a", 0, 0, 0.3887]]}}, "values": {"formation_energy_eV_per_atom": -0.269, "energy_above_hull_meV_per_atom": 82, "cohesive_energy_eV_per_atom": 2.69, "band_gap_eV": 0.0, "states_at_fermi_level_per_eV_per_atom": 0.53, "unenhanced_sommerfeld_coefficient_mJ_per_K2_per_mol_of_atoms": 1.24, "density_g_per_cm3": 5.7, "volume_Å3_per_atom": 23.13, "magnetic_order": "none", "dimensions_of_bonding": 3, "is_polar": true, "nearest_neighbours_Å": {"Ag–Ga": 2.62, "Mg–Ag": 2.78, "Sr–Ag": 3.34}, "neighbours": {"Sr": "8 Ag (4 at 3.34 and 4 at 3.73 Å), 4 Ga at 3.38 Å and 4 Mg (2 at 3.65 and 2 at 3.81 Å)", "Mg": "6 Ag (2 at 2.78 and 4 at 3.10 Å), 2 Ga at 2.78 Å and 4 Sr (2 at 3.65 and 2 at 3.81 Å)", "Ag1": "1 Ga at 2.62 Å, 2 Mg at 2.78 Å, 2 Ag at 2.90 Å and 4 Sr at 3.34 Å", "Ag2": "2 Ga at 2.65 Å, 2 Ag at 2.90 Å, 4 Mg at 3.10 Å and 4 Sr at 3.73 Å", "Ga": "3 Ag (1 at 2.62 and 2 at 2.65 Å), 2 Mg at 2.78 Å and 4 Sr at 3.38 Å"}, "lowest_mixture_of_other_formulas": [{"formula": "MgAg", "space_group": "Pm-3m", "share_of_atoms": 0.4, "formation_energy_eV_per_atom": -0.211, "structure_is_from": "the Materials Project"}, {"formula": "SrAg2", "space_group": "Imma", "share_of_atoms": 0.3, "formation_energy_eV_per_atom": -0.287, "structure_is_from": "the Materials Project"}, {"formula": "SrGa2", "space_group": "P6/mmm", "share_of_atoms": 0.3, "formation_energy_eV_per_atom": -0.602, "structure_is_from": "the Materials Project"}], "energy_above_that_mixture_meV_per_atom": 82}, "notes_on_the_results": {"notes": ["No lower state came from starting with parallel spins."]}, "run_times": {"relaxation_and_ground_state": ["The learned potential PET-MAD, first guess at the structure, which DFT may not use (5 atoms): 12 s on 4 vCPUs (AMD EPYC).", "r²SCAN single point, 5 runs (5 atoms): from 10 s (288 k-points, light settings) to 29 s (768 k-points) on 4 vCPUs (AMD EPYC), summing to 92 s.", "r²SCAN relaxation (5 atoms, 432 k-points, 6 steps): 31 s on 4 vCPUs (AMD EPYC).", "r²SCAN relaxation (5 atoms, 768 k-points, 5 steps): 15 s on 16 vCPUs (AMD EPYC).", "r²SCAN single point with band energies (5 atoms, 392 k-points, bands at 306 k-points): 34 s on 4 vCPUs (AMD EPYC).", "Together these used 15 vCPU-minutes."]}}